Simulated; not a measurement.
{"property": "migration barrier of a dopant or an impurity", "host": "SiO2", "host_structure": "α-quartz", "guest": "F", "defect": "interstitial F", "charge": -1, "unpaired_electrons": 0, "choice_of_charge": "A rough first look in r²SCAN tried the charges +1 and −1. This one was taken as the lowest of those over part of the gap. It needn't be the stable one at a given Fermi level.", "definition": "The highest point of the lowest path that was found on which the guest can travel without end in at least one direction, counted from the defect's lowest form (a form is a relaxed local minimum), at a fixed charge and spin. As for diffusion in equilibrium, the path needn't pass through that form, though a guest that starts there has to get out of it first. The guest may take a host atom's site while that atom stays beside it (within 3.3 Å for the lowest form, unless the path has a lower one, and about 4.7 Å on the way, or 0.3 Å more in the larger cell). It leaves out the energy to form the defect, and any trapping at others.", "method": "Plane-wave PAW DFT in our DFT code, on the host's r²SCAN lattice, with the supercell fixed and all atoms free. Forms were relaxed from many starts and joined by climbing-image elastic bands, in r²SCAN at 420 eV, in 72 sites with one mean-value k-point. The search then went on from its low forms and hops in 243 sites with the Γ point. In all it took 120 relaxations and 85 bands in r²SCAN. r²SCAN's barrier is from single points on the deciding structures, at 520 eV with one mean-value k-point. HSE06's adds to each of those the change from r²SCAN to HSE06 in the 72-site cell, where both relaxed the forms and the bands. HSE06 had no search of its own. The barrier has no spin polarisation. Single points at 420 eV, with the searches' k-points, then tested the lowest form and the highest saddle against r²SCAN's triplet and, if that lay under 2.5 eV above, against a start with opposite spins. Warnings about magnetism can come from those. A charged cell has a uniform background, and no correction, which would nearly cancel in a barrier. There is no zero-point, thermal, spin–orbit or added dispersion term.", "known_errors": "Against measured barriers of interstitials, r²SCAN missed 13 in covalent semiconductors, mostly silicon, by 0.11 eV on average (at worst 0.75 too low); 5 of H, Li and He in TiO₂, SnO₂ and In₂O₃ by 0.42 eV on average (at worst 1.15 too low); and 10 loosely measured ones, most in nitrides, by 0.43 eV on average (at worst 1.15 too low). HSE06 did about as well. None was of a halogen or in HfO₂, ZrO₂ or Al₂O₃, and a measured barrier can include trapping or be along a harder direction. The search can miss a lower form or path. A second one, with other random starts and twice the effort, moved 3 of 97 barriers by over 0.1 eV. VASP, on the same structures, came within 0.02 eV of 18 r²SCAN barriers of closed-shell defects in hosts with a gap, on average, and 0.11 at worst.", "migration_barrier_eV": {"r2SCAN": 0.28, "HSE06": 0.27}, "r2SCAN_barrier_is_for_travel": "along [0 0 1]", "directions": {"about": "These are r²SCAN's as relaxed, and those by extent count from form A. Directions and planes are in the conventional cell, and stand for their equivalents, which together may span more dimensions than one path does. All but the lowest had a lighter search, and so are upper bounds.", "r2SCAN_barriers_by_extent_of_travel_eV": {"along [0 0 1]": 0.28, "in all three dimensions": 0.34}}, "path": {"about": "Structures and energies here are r²SCAN's as relaxed, before the final single points, and energies count from form A. A letter stands for all of a form's copies by symmetry, and a hop may be taken either way. Up to five of the lowest forms are listed, with those on the path. Other atoms than those named may lie well off their sites.", "forms": {"A": {"r2SCAN_energy_eV": 0.0, "is": "F between the sites. Nearest to the guest are 1 Si at 1.71 Å."}, "B": {"r2SCAN_energy_eV": 0.09, "is": "F between the sites. Nearest to the guest are 1 Si at 1.69 Å."}, "C": {"r2SCAN_energy_eV": 0.09, "is": "F between the sites. Nearest to the guest are 1 Si at 1.70 Å."}, "D": {"r2SCAN_energy_eV": 0.1, "is": "F between the sites. Nearest to the guest are 1 Si at 1.70 Å."}, "E": {"r2SCAN_energy_eV": 0.18, "is": "F between the sites. Nearest to the guest are 1 Si at 1.65 Å."}}, "hops": [{"hop": 1, "between": ["A", "B"], "largest_moves": "F by 1.6 Å", "r2SCAN_energies_along_it_eV": [0.0, 0.08, 0.27, 0.12, 0.09, 0.09]}, {"hop": 2, "between": ["B", "D"], "largest_moves": "F by 0.7 Å and O by 0.6 Å", "r2SCAN_energies_along_it_eV": [0.09, 0.09, 0.1, 0.1, 0.1]}, {"hop": 3, "between": ["E", "D"], "largest_moves": "F by 1.6 Å and O by 1.0 Å", "r2SCAN_energies_along_it_eV": [0.18, 0.18, 0.2, 0.19, 0.12, 0.1]}, {"hop": 4, "between": ["D", "E"], "largest_moves": "F by 1.2 Å and O by 1.0 Å", "r2SCAN_energies_along_it_eV": [0.1, 0.15, 0.2, 0.19, 0.18]}, {"hop": 5, "between": ["A", "A"], "largest_moves": "F by 2.9 Å", "r2SCAN_energies_along_it_eV": [0.0, 0.06, 0.26, 0.28, 0.25, 0.18, 0.04, 0.0], "is_the_highest": true}], "a_sequence_of_hops_that_repeats": [1, 2, 3, 4, 2, 1, 5], "at_the_highest_saddle": "Nearest to the guest are 1 Si at 1.66 Å."}, "r2SCAN_as_relaxed_by_sites_in_the_supercell_eV": {"72": 0.3, "243": 0.28, "72, for the larger cell's form and saddle": 0.27}, "structures": {"about": "The cells are the host's r²SCAN ones. The atoms are those within 4.5 Å of the guest, in Å from it, as r²SCAN relaxed them. The saddle needn't lie beside the lowest form.", "space_group": "P3_221 (154)", "conventional_cell_ang": [[4.921, 0.0, 0.0], [-2.46, 4.262, 0.0], [0.0, 0.0, 5.416]], "supercell_ang": [[-7.381, 12.785, 0.0], [-7.381, -12.785, 0.0], [0.0, 8.523, 16.249]], "lowest_form": ["F 0.00 0.00 0.00", "Si -0.25 1.56 -0.66", "O -1.46 1.70 0.46", "O -0.18 0.83 -2.17", "O 1.20 2.10 -0.06", "O 1.79 0.24 1.87", "O 1.74 -1.06 -1.64", "O -1.39 -2.26 -0.09", "O -0.23 -1.53 2.24", "Si 0.70 -0.41 -2.69", "Si -0.31 -2.61 1.04", "Si 2.18 1.60 1.10", "Si 0.70 -0.38 2.88", "O 1.13 -2.80 0.34", "Si 2.15 -2.38 -0.83", "O -0.68 3.07 -1.39", "Si -2.89 1.74 1.08", "O -0.27 0.78 3.48", "O -0.28 -1.58 -3.24", "O -3.33 -1.04 -1.38", "O -3.37 0.30 1.67", "Si -2.83 -2.44 -0.76", "O 3.65 1.36 0.47", "O 3.60 -2.14 -0.16", "O 2.24 2.76 2.24", "O 1.61 0.14 -3.92", "O -0.74 -4.02 1.72"], "highest_saddle": ["F 0.00 0.00 0.00", "Si 0.83 1.43 0.00", "O 1.42 0.89 -1.53", "O 0.06 1.68 1.53", "O -2.15 -1.35 -0.63", "O -0.09 -2.54 0.63", "Si -1.47 1.53 1.91", "Si 2.07 -0.51 -1.91", "O 0.28 2.88 -0.61", "O 2.36 1.68 0.61", "Si -1.56 -2.70 0.00", "O -1.94 0.09 2.49", "O 1.05 -1.64 -2.49", "O -2.48 1.89 0.67", "O 2.87 -1.20 -0.67", "Si -2.99 -0.63 -1.80", "Si 0.95 -2.91 1.80", "O -2.02 -0.03 -2.94", "O 0.99 -1.76 2.94", "O -1.51 2.52 -2.53", "O 2.94 -0.04 2.53", "Si -0.53 3.58 -1.79", "Si 3.36 1.33 1.79", "O -3.89 0.53 -1.14", "O 2.41 -3.10 1.14", "Si -1.51 1.35 -3.63", "Si 1.92 -0.64 3.63", "O -1.51 -3.80 -1.18", "O -2.54 -3.21 1.18", "Si -3.93 1.64 0.03", "Si 3.39 -2.58 -0.03", "O -1.69 2.63 3.10", "O 3.13 -0.15 -3.10", "O -0.06 1.10 -4.28", "O 0.98 0.50 4.28"]}, "warnings_in_any_run_including_those_set_aside": {"cutoff_below_recommended": "The cutoff of 420 eV is below the recommended 500 eV.", "barrier_in_doubt": "The path is highest at an end point, so it has no barrier, to the accuracy of force_tolerance.", "neb_end_point": "The last end point is at least 0.012 eV higher than another geometry on the same side of the energy maximum, so the barrier from this end point is underestimated.", "lost_moment": "An atom or the cell lost its initial magnetic moment."}, "run_times": ["a first look at one charge, with several r²SCAN relaxations side by side, in our DFT code (73 atoms): 110 s on 16 vCPUs (AMD EPYC).", "a stretch of the search, which is many r²SCAN relaxations and elastic bands, in our DFT code, 3 runs (73 to 244 atoms): 1,097 to 4,801 s each on 16 vCPUs (AMD EPYC).", "r²SCAN single point, in our DFT code, 2 runs (73 atoms): 18 to 20 s each on 16 vCPUs (AMD EPYC).", "r²SCAN single point, at the higher cutoff and on the finer mesh, in our DFT code, 8 runs (244 atoms): 42 to 57 s each on 16 vCPUs (AMD EPYC).", "relaxations in r²SCAN and then in HSE06, in our DFT code, 3 runs (73 atoms): 42 to 75 s each on 16 vCPUs (AMD EPYC).", "elastic bands in r²SCAN and then in HSE06, with their ends' relaxations, in our DFT code, 5 runs (73 atoms): 176 to 290 s each on 16 vCPUs (AMD EPYC).", "HSE06 single point, in our DFT code (73 atoms): 33 s on 16 vCPUs (AMD EPYC).", "r²SCAN single points that test a closed shell against spin-polarised states, in our DFT code, 3 runs (73 to 244 atoms): 34 to 147 s each on 16 vCPUs (AMD EPYC)."]}